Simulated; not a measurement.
{"formula": "BaAu2Sn4", "space_group": "P4_2/mnm", "property": "Mössbauer parameters", "of": {"nucleus": "119Sn"}, "method": {"name": "r²SCAN", "program": "dft", "known_error": "In our tests its isomer shifts missed 27 measured ones by 0.12 mm/s on average, and its splittings were typically a quarter off, and too large for tin(II)."}, "notes": ["The parameters are for atoms at rest. Velocities are for the γ ray of 23.87 keV. The splitting has the sign of eQVzz, for the excited level's tabulated quadrupole moment Q of −132 mb (Stone, IAEA, INDC(NDS)-0833, 2021).", "The isomer shift is against CaSnO₃ or SnO₂, from the density at the nucleus by a straight line that is fitted to the measured shifts of 27 sites. How well it ranks similar crystals hasn't been tested.", "Spin–orbit coupling is left out, which can move the gradients at and beside Au and Sn. In our tests it moved some heavy elements' by next to nothing, and Bi's in Bi₂Se₃ by over half.", "The remaining notes are on the crystal's structure and ground state.", "r²SCAN puts grey tin, the reference for Sn, about 0.1 eV per atom too far below white tin, the metal (against the real difference in Mehl et al., arXiv:2010.07168). So a metal's formation energy can be about 0.1 eV too high for each Sn atom, as our fit to measured intermetallics also finds, with a wide scatter. That changes its energy above the hull only where elemental Sn is a competing phase."], "values": {"sites": {"Sn": {"isomer_shift_mm_per_s": 2.54, "quadrupole_splitting_mm_per_s": 0.75, "Vzz_1e21_V_per_m2": -8.88, "asymmetry": 0.35, "Vzz_axis": "at right angles to c"}}}, "structure": {"cell": {"a": 8.966, "c": 4.617}, "sites": [["Ba", "2a", 0, 0, 0], ["Au", "4f", 0.2856, 0.2856, 0], ["Sn", "8i", 0.1716, 0.5806, 0]], "relaxed_in": "r²SCAN", "starting_structure": "a calculated one from the Alexandria database"}, "ground_state": {"method": "r²SCAN", "program": "dft", "energy_above_hull_meV_per_atom": 116, "magnetic_order": "none"}, "notes_on_the_results": {"notes": ["By Löwdin's projections, Sn's valence shell holds 1.61 s and 2.57 p electrons, of which the p orbital along the axis of Vzz holds 0.94 electrons, and the two across it 0.82 each on average. These counts move charge from anions to cations, so they compare only between sites with like neighbours, and to about 0.03 electron. In our tests an imbalance of under 0.2 electron followed the gradient poorly. In a few test crystals an s electron was worth about +3.6 mm/s of shift, and a p electron −0.4."]}, "run_times": {"this_property": ["r²SCAN single point with electric field gradients (14 atoms, 504 k-points): 11 s on 16 vCPUs (AMD EPYC).", "r²SCAN single point with electric field gradients (14 atoms, 224 k-points): 41 s on 4 vCPUs (Intel Xeon).", "r²SCAN single point (14 atoms, 224 k-points): 69 s on 4 vCPUs (Intel Xeon).", "Together these used 10 vCPU-minutes."]}}